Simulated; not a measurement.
{"formula": "Rb2Ga2P2S9", "space_group": "Pmn2_1", "property": "Pockels effect", "method": {"name": "r²SCAN perturbation theory for χ⁽²⁾, the Raman tensors and the Born charges, and r²SCAN+rVV10 finite displacements for the vibrations at Γ, in a clamped cell at 0 K and at low optical frequency", "program": "The DFT code, with our own scripts for combining those by Veithen, Gonze and Ghosez's formula", "known_error": "In our tests on ten bulk crystals with gaps over 1.5 eV in r²SCAN, a main entry was typically 16% from the measured one and 0.6 to 1.3 times it, but three or four times off against films of AlN and GaN, and other entries were rougher."}, "notes": ["r is in Voigt's notation, with x, y and z along a, b and c. Symmetry gives the entries that aren't listed, and all change sign in the inverted crystal.", "Each largest value is over all polarisations of the light and directions of the field. The field's sense, which isn't given, is the one that makes r positive, and its parts' signs follow that.", "A field E changes the refractive index n by −n³rE/2.", "A direction in square brackets is a lattice vector's.", "The remaining notes are on the crystal's structure and ground state.", "The gap in r²SCAN+rVV10 is typically 20 to 30% too narrow, by our tests."], "structure": {"cell": {"a": 7.06, "b": 11.841, "c": 9.64}, "sites": [["Rb", "2a", 0, 0.0988, 0], ["Rb", "2a", 0, 0.6135, 0.3413], ["Ga", "4b", 0.2422, 0.2967, 0.3019], ["P", "2a", 0, 0.0563, 0.4227], ["P", "2a", 0, 0.3125, 0.6179], ["S", "2a", 0, 0.1328, 0.6222], ["S", "2a", 0, 0.3468, 0.8176], ["S", "2a", 0, 0.3587, 0.1744], ["S", "2a", 0, 0.6486, 0.6898], ["S", "2a", 0, 0.8945, 0.468], ["S", "4b", 0.242, 0.1005, 0.3171], ["S", "4b", 0.2422, 0.3718, 0.5238]], "relaxed_in": "r²SCAN+rVV10", "starting_structure": "a measured one from the Crystallography Open Database"}, "values": {"largest_r_pm_per_V": 2.23, "largest_n3r_pm_per_V": 17.5, "largest_n3r_over_the_permittivity_along_the_field_pm_per_V": 2.81, "of_the_largest_r": {"light_polarised": "along [101]", "field": "at θ = 72° from z and φ = 180° from x", "electrons_part_pm_per_V": 1.79, "ions_part_pm_per_V": 0.43, "clamped_permittivity_along_the_field": 6.22, "vibrations_that_give_most": [{"frequency_cm-1": 128, "part_pm_per_V": 0.54, "kinetic_energy": "71% on S and 23% on Ga"}, {"frequency_cm-1": 57, "part_pm_per_V": -0.25, "kinetic_energy": "54% on Rb, 26% on Ga and 20% on S"}]}, "r_pm_per_V": {"r51": 2.22, "r33": -2.05, "r13": 1.81, "r42": -1.07, "r23": -0.24}, "electrons_parts_pm_per_V": {"r51": 1.65, "r33": -2.36, "r13": 1.63, "r42": -0.89, "r23": -0.91}, "ions_parts_pm_per_V": {"r51": 0.57, "r33": 0.31, "r13": 0.18, "r42": -0.18, "r23": 0.67}, "refractive_indices_for_light_polarised": {"along a": 1.994, "along b": 1.957, "along c": 1.985}}, "ground_state": {"method": "r²SCAN+rVV10", "program": "dft", "energy_above_hull_meV_per_atom": 0, "magnetic_order": "none"}, "notes_on_the_results": {"notes": ["The electrons' response keeps r²SCAN's own gap, which is about 2.9 eV on its k-mesh, though a mesh can miss the band edges. The cell is clamped, as above its acoustic resonances, so the part that a piezoelectric strain adds is left out.", "The product n³r is largest for about the same light and field as r.", "The ratio of n³r to the clamped permittivity along the field is largest for about the same light and field as r."]}, "run_times": {"this_property": ["r²SCAN DFPT Raman tensors and χ⁽²⁾ with their ground state (30 atoms, 24 k-points, 140-point k-mesh for the density and further k-points of its own for the field's response): 12 min on 16 vCPUs (Intel Xeon).", "r²SCAN+rVV10 finite-difference Γ-point phonons with their ground state (30 atoms, 24 k-points): 11 min on 16 vCPUs (Intel Xeon).", "r²SCAN DFPT permittivity and Born charges with their ground state (30 atoms, 24 k-points, further k-points of its own for the field's response): 3.9 min on 16 vCPUs (Intel Xeon).", "Together these used 7.2 vCPU-hours."]}}